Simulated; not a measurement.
{"formula": "Ti2Zn2C", "space_group": "R-3m", "property": "relaxed structure and formation energy", "method": {"name": "r²SCAN", "program": "dft", "known_error": "On alloys and other crystals with few anions or none in our tests, it missed measured formation enthalpies by 0.05 eV per atom and volumes by 1.5% on average. Its competing phases and elements may have used any of our builds. Put on one zero, their energies agreed within 0.13 meV per atom in nine of ten, but about one magnetic run in fifty ended in another state."}, "notes": ["A learned potential took the relaxation's first steps, and DFT finished it. No distortion of lower symmetry was looked for, except any that an order of spins or orbitals brings, so the crystal may be unstable against one.", "The hull is built from a list of measured and predicted phases of these elements, in the same method. Most of those were relaxed by a learned potential and then loosely by DFT, which in a few left the potential's cell as it was.", "In our tests the cohesive energies of 22 transition metals missed by 0.4 eV per atom on average, and a compound carries its elements' errors in proportion.", "The states at the Fermi level are averaged over about 0.1 eV.", "The formation energy is relative to ω-Ti (lower in r²SCAN than its usual form), hcp Zn and graphite.", "Our list of phases has no other structure of this formula, so none was compared."], "values": {"formation_energy_eV_per_atom": -0.466, "energy_above_hull_meV_per_atom": 109, "cohesive_energy_eV_per_atom": 4.45, "band_gap_eV": 0.0, "states_at_fermi_level_per_eV_per_atom": 0.38, "unenhanced_sommerfeld_coefficient_mJ_per_K2_per_mol_of_atoms": 0.89, "density_g_per_cm3": 5.66, "volume_Å3_per_atom": 13.99, "magnetic_order": "none", "dimensions_of_bonding": 3, "is_polar": false, "nearest_neighbours_Å": {"Ti–C": 2.09, "Zn–Zn": 2.71}, "neighbours": {"Ti": "3 C at 2.09 Å, 3 Zn at 2.84 Å and 9 Ti (3 at 2.89 and 6 at 3.02 Å)", "Zn": "9 Zn (3 at 2.71 and 6 at 3.02 Å) and 3 Ti at 2.84 Å", "C": "6 Ti at 2.09 Å [CTi₆ octahedron]"}, "lowest_mixture_of_other_formulas": [{"formula": "Ti6C5", "space_group": "C2/m", "share_of_atoms": 0.44, "formation_energy_eV_per_atom": -0.984, "structure_is_from": "Alexandria"}, {"formula": "TiZn2", "space_group": "P6_3/mmc", "share_of_atoms": 0.439, "formation_energy_eV_per_atom": -0.29, "structure_is_from": "the Materials Project"}, {"formula": "Ti5Zn39", "space_group": "C2/m", "share_of_atoms": 0.121, "formation_energy_eV_per_atom": -0.119, "structure_is_by_analogy": true}], "energy_above_that_mixture_meV_per_atom": 109}, "structure": {"cell": {"a": 3.017, "c": 26.622}, "sites": [["Ti", "6c", 0, 0, 0.3766], ["Zn", "6c", 0, 0, 0.1277], ["C", "3a", 0, 0, 0]], "relaxed_in": "r²SCAN", "before_relaxation": {"source": "a calculated one from the Alexandria database", "space_group": "R-3m", "cell": {"a": 3.042, "c": 26.842}, "sites": [["Ti", "6c", 0, 0, 0.3762], ["Zn", "6c", 0, 0, 0.1271], ["C", "3a", 0, 0, 0]]}}, "notes_on_the_results": {"notes": ["Through its 3 C, Ti shares edges with 3 Ti, and corners with 9 Ti (Ti–C–Ti 92 to 180°). That count leaves out Zn.", "No lower state came from starting with parallel spins."]}, "run_times": {"relaxation_and_ground_state": ["The learned potential PET-MAD, first guess at the structure, which DFT may not use (5 atoms): 12 s on 4 vCPUs (AMD EPYC).", "r²SCAN single point, 5 runs (5 atoms): from 8 s (128 k-points, spin-polarised) to 21 s (1,352 k-points) on 4 vCPUs (Intel Xeon), summing to 64 s.", "r²SCAN relaxation (5 atoms, 675 k-points, 6 steps): 15 s on 4 vCPUs (Intel Xeon).", "r²SCAN single point with band energies (5 atoms, 784 k-points, bands at 338 k-points): 22 s on 4 vCPUs (Intel Xeon).", "Together these used 7.5 vCPU-minutes."]}}